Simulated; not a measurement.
{"formula": "Ba6Ti2Nb10Si8O51", "space_group": "P1", "property": "effective masses", "method": {"name": "r²SCAN without spin–orbit coupling or phonons, as the bare bands' conductivity masses, averaged over each edge's carriers at 300 K", "program": "The DFT code and BoltzTraP2 26.3.1"}, "notes": ["A carrier's mass is the harmonic mean over directions.", "The distance to the next band is the least at one k-point, among the states within 0.1 eV of the edge.", "Values are capped at 50 mₑ. A heavier mass is only rough, and the interpolation's noise can make it far too light.", "The calculated cell is nearly 2 copies of a smaller one. That folds the bands, so the next band can be the same one, brought from another wavevector.", "The remaining notes are on the crystal's structure and ground state.", "In a wide-gap oxide of Ti, V, Nb, Ta, Mo or W, the gap in r²SCAN is typically 0 to 15% below the measured edge of absorption, by our tests."], "caution": "Some of these results are doubtful; see the notes after them.", "structure": {"cell": {"a": 8.98, "b": 11.924, "c": 11.933, "alpha": 82.59, "beta": 67.96, "gamma": 67.97}, "sites": [["Ba", "1a", 0, 0, 0], ["Ba", "1a", 0.0003, 0.5022, 0.5029], ["Ba", "1a", 0.4038, 0.1971, 0.1958], ["Ba", "1a", 0.4102, 0.6965, 0.6962], ["Ba", "1a", 0.5889, 0.4032, 0.4017], ["Ba", "1a", 0.5956, 0.8981, 0.8978], ["Ti", "1a", 0.0006, 0.6762, 0.964], ["Ti", "1a", 0.0006, 0.9699, 0.6737], ["Nb", "1a", -0.0006, 0.4421, 0.1917], ["Nb", "1a", 0.2345, 0.7048, 0.4655], ["Nb", "1a", 0.238, 0.4475, 0.7188], ["Nb", "1a", 0.238, 0.1998, 0.9581], ["Nb", "1a", 0.2416, 0.9404, 0.213], ["Nb", "1a", 0.7577, 0.061, 0.3337], ["Nb", "1a", 0.7609, 0.3187, 0.0774], ["Nb", "1a", 0.7627, 0.5662, 0.8374], ["Nb", "1a", 0.7664, 0.8219, 0.5822], ["Nb", "1a", 0.9994, 0.195, 0.4363], ["Si", "1a", 0.3254, 0.012, 0.7151], ["Si", "1a", 0.3253, 0.7188, 0.0083], ["Si", "1a", 0.3301, 0.2181, 0.5129], ["Si", "1a", 0.3292, 0.5171, 0.2152], ["Si", "1a", 0.6703, 0.3839, 0.6781], ["Si", "1a", 0.6707, 0.682, 0.3806], ["Si", "1a", 0.6751, 0.8803, 0.1704], ["Si", "1a", 0.6753, 0.1741, 0.8766], ["O", "1a", -0.0001, 0.5851, 0.0894], ["O", "1a", 0.0004, 0.7436, 0.4754], ["O", "1a", -0.0001, 0.2436, 0.9759], ["O", "1a", 0.0023, 0.3112, 0.3078], ["O", "1a", 0.169, 0.8291, 0.5785], ["O", "1a", 0.1698, 0.5793, 0.8255], ["O", "1a", 0.1748, 0.9562, 0.7428], ["O", "1a", 0.1755, 0.7461, 0.9519], ["O", "1a", 0.1813, 0.0683, 0.3265], ["O", "1a", 0.1817, 0.3315, 0.0663], ["O", "1a", 0.1783, 0.462, 0.245], ["O", "1a", 0.1809, 0.2476, 0.4564], ["O", "1a", 0.2323, 0.0863, 0.0806], ["O", "1a", 0.234, 0.582, 0.5783], ["O", "1a", 0.2752, 0.3159, 0.8151], ["O", "1a", 0.2746, 0.8138, 0.3131], ["O", "1a", 0.2977, 0.8472, 0.0619], ["O", "1a", 0.298, 0.0656, 0.8426], ["O", "1a", 0.3075, 0.344, 0.5662], ["O", "1a", 0.3087, 0.5682, 0.3408], ["O", "1a", 0.3215, 0.617, 0.1107], ["O", "1a", 0.3229, 0.1133, 0.612], ["O", "1a", 0.4883, 0.4393, 0.6561], ["O", "1a", 0.489, 0.6603, 0.4347], ["O", "1a", 0.4927, 0.9326, 0.1487], ["O", "1a", 0.4948, 0.1507, 0.929], ["O", "1a", 0.5081, 0.9008, 0.68], ["O", "1a", 0.5092, 0.683, 0.8973], ["O", "1a", 0.5078, 0.4013, 0.1756], ["O", "1a", 0.5104, 0.1794, 0.3974], ["O", "1a", 0.6783, 0.2746, 0.7728], ["O", "1a", 0.6794, 0.7769, 0.2712], ["O", "1a", 0.698, 0.4971, 0.7182], ["O", "1a", 0.6973, 0.721, 0.4941], ["O", "1a", 0.6982, 0.996, 0.2117], ["O", "1a", 0.6979, 0.2153, 0.9919], ["O", "1a", 0.7244, 0.9512, 0.4508], ["O", "1a", 0.7255, 0.4532, 0.952], ["O", "1a", 0.7678, 0.7001, 0.6962], ["O", "1a", 0.7668, 0.2009, 0.1954], ["O", "1a", 0.8173, 0.3379, 0.5461], ["O", "1a", 0.8179, 0.55, 0.3346], ["O", "1a", 0.8206, 0.1585, 0.4158], ["O", "1a", 0.8198, 0.4208, 0.1569], ["O", "1a", 0.8264, 0.8338, 0.0393], ["O", "1a", 0.8282, 0.0435, 0.83], ["O", "1a", 0.8289, 0.6643, 0.9114], ["O", "1a", 0.8293, 0.9156, 0.6624], ["O", "1a", 1.0008, 0.0939, 0.5804], ["O", "1a", 1.0004, 0.4792, 0.7406], ["O", "1a", 0.9998, 0.9796, 0.2407]], "relaxed_in": "r²SCAN", "starting_structure": "a calculated one from the Materials Project"}, "values": {"electron_mass_mₑ": 5.0, "electron_masses_by_direction_mₑ": {"along [01−1]": 1.8, "at 9° from [1−1−1]": 46, "at 9° from a": "over 50"}, "electron_density_of_states_mass_mₑ": 5.8, "effective_density_of_conduction_states_at_300_K_per_cm3": 3.5e+20, "distance_to_the_next_conduction_band_eV": 0.1, "hole_mass_mₑ": 7.9, "hole_masses_by_direction_mₑ": {"at 2° from [01−1]": 3.8, "at 3° from the normal to the bc plane": 9.2, "along [011]": "over 50"}, "hole_density_of_states_mass_mₑ": 9.7, "effective_density_of_valence_states_at_300_K_per_cm3": 7.6e+20, "distance_to_the_next_valence_band_eV": 0.0}, "ground_state": {"method": "r²SCAN", "program": "dft", "energy_above_hull_meV_per_atom": 4, "magnetic_order": "none"}, "notes_on_the_results": {"notes": ["Electrons: 1.80 mₑ along [01−1], 46.3 at 9° from [1−1−1] and 51 at 9° from a, with a harmonic mean of 5.01. Their density-of-states mass, with all bands and valleys, is 5.80 mₑ. At the edge's own wavevector, the next band lies 0.19 eV higher. Among the states within 0.1 eV of the edge, that vertical distance falls to about 0.10 eV.", "Holes: 3.84 mₑ at 2° from [01−1], 9.22 at 3° from the normal to the bc plane and 120 along [011], with a harmonic mean of 7.95. Their density-of-states mass, with all bands and valleys, is 9.74 mₑ. At the edge's own wavevector, the next band lies 0.11 eV lower. Among the states within 0.1 eV of the edge, that vertical distance falls to zero."], "on_the_method": {"known_error": "We have no test on bands as narrow as its electrons' and holes', whose masses depend strongly on the functional, and whose real carriers often hop as small polarons."}}, "run_times": {"this_property": ["r²SCAN single point with band energies, 5 runs (77 atoms, 12 k-points): from 60 s (bands at 31 k-points) to 22 min (bands at 320 k-points) on 16 vCPUs, summing to 45 min.", "BoltzTraP2, band interpolation and Boltzmann transport (77 atoms, 19 bands, 512 irreducible k-points): 5 s on 4 vCPUs (AMD EPYC).", "Together these used 12 vCPU-hours."]}}